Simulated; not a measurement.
{"formula": "In2Si2O7", "space_group": "C2/m", "property": "core-level binding energy in X-ray photoemission", "of": {"line": "Si 2p3/2"}, "method": {"name": "HSE06 without the valence electrons' spin–orbit coupling, with a core electron taken out of one atom in a supercell of 55 atoms, and the valence electrons relaxed (ΔSCF)", "program": "dft", "known_error": "In our tests without moments, this calculation in HSE06 missed 25 measured lines of B to Ti by 0.45 eV on average, mostly on the low side."}, "notes": ["The hole leaves the supercell charged. The DFT code adds 0.74 eV for its periodic images, with the electrons' permittivity of 3.1 to 3.4 that it gives in r²SCAN.", "Counted from the valence band's top, an energy tells as much of that top as of the atom's charge, and a spectrum that is counted from the Fermi level would lie higher.", "The energies are the calculation's own, with no measured line to set their scale. In the supercell, the DFT code's search for a lower state of the electrons was off. Satellites, vibrations and surfaces are left out.", "The remaining notes are on the crystal's structure and ground state.", "The gap in r²SCAN is typically 20 to 30% too narrow, by our tests."], "structure": {"cell": {"a": 6.65, "b": 8.634, "c": 4.711, "beta": 102.82}, "sites": [["In", "4g", 0, 0.3078, 0], ["Si", "4i", 0.2201, 0, 0.4101], ["O", "2c", 0, 0, 0.5], ["O", "4i", 0.3897, 0, 0.7171], ["O", "8j", 0.2348, 0.1557, 0.2186]], "relaxed_in": "r²SCAN", "starting_structure": "a measured one from the Crystallography Open Database"}, "values": {"binding_energy_from_the_valence_band_top_eV": 98.3, "counted_from": "the valence band's top"}, "ground_state": {"method": "r²SCAN", "program": "dft", "energy_above_hull_meV_per_atom": 0, "magnetic_order": "none"}, "notes_on_the_results": {"notes": ["The same calculation in plain r²SCAN gives 100.89 eV. Part of that difference is the core's own, and alike in all of the element's crystals."]}, "run_times": {"this_property": ["HSE06 single point (11 atoms, 30 k-points): 8 s on 16 vCPUs (AMD EPYC).", "r²SCAN DFPT permittivity and Born charges with their ground state (11 atoms, 80 k-points, 80-point k-mesh for the density and further k-points of its own for the field's response): 10 s on 16 vCPUs (Intel Xeon).", "pydefect, image-charge correction: 1 s on 4 vCPUs (AMD EPYC).", "HSE06 ΔSCF core-level binding energy from a ground state and a spin-polarised core-hole run (55 atoms, 6 k-points): 5.7 min on 16 vCPUs (AMD EPYC).", "r²SCAN single point (11 atoms, 30 k-points): 4 s on 4 vCPUs (AMD EPYC).", "r²SCAN ΔSCF core-level binding energy from a ground state and a spin-polarised core-hole run (55 atoms, 6 k-points): 26 s on 16 vCPUs (AMD EPYC).", "Together these used 1.7 vCPU-hours."]}}